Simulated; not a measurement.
{"formula": "Cu2NpBr6", "space_group": "P2_1/c", "property": "a calculation that gave no result", "of": {"calculation": "the phonons' Boltzmann equation", "settings": {"functional": "r2SCAN", "temperature": 300, "grain": 100}}, "method": {"name": "the phonons' Boltzmann equation, for the crystal as relaxed in r²SCAN+rVV10", "program": "dft"}, "notes": ["The remaining notes are on the crystal's structure and ground state.", "r²SCAN binds monovalent Cu in halides too weakly against divalent Cu and the metal, by 0.3 to 0.5 eV for each Cu atom in our tests against measurement. So it makes the real CuCl, CuBr and CuI unstable, and halides with less Cu too stable.", "A partly filled 5f shell has several states in r²SCAN, and a calculation can end in one that is up to 0.1 eV per atom above the lowest, with another gap and another ranking of the magnetic orders.", "The ground state's moments on neptunium are the spins alone, without the orbital moments that spin–orbit coupling brings. The real moments on neptunium, and their order, may be quite different, or they may vanish.", "r²SCAN puts the filled 5f levels of neptunium too high and the empty ones too low, so the real gap may be much wider than r²SCAN's, as it was by 1.5 to 2 eV in our tests of three dioxides.", "r²SCAN+rVV10 can choose the wrong magnetic order, or give one to a crystal that really has none."], "caution": "The crystal's structure or ground state is in some doubt; see the notes after the results.", "structure": {"cell": {"a": 6.521, "b": 6.738, "c": 13.401, "beta": 117.89}, "sites": [["Cu", "4e", 0.5446, 0.0972, 0.1004], ["Np", "2a", 0, 0, 0], ["Br", "4e", 0.063, 0.6808, 0.3282], ["Br", "4e", 0.2525, 0.172, 0.4949], ["Br", "4e", 0.4084, 0.6757, 0.6625]], "relaxed_in": "r²SCAN+rVV10", "starting_structure": "a calculated one from the Alexandria database"}, "ground_state": {"method": "r²SCAN+rVV10", "program": "dft", "energy_above_hull_meV_per_atom": 17, "magnetic_order": "antiferromagnetic", "kind_of_order_is_decided_in_this_method": false}, "notes_on_the_results": {"notes": ["It was stopped before it finished.", "The remaining notes are on the crystal's structure and ground state.", "The crystal's relaxation moved far from the starting structure.", "The magnetic order is undecided, since the lowest states are too close to rank with confidence.", "The gap depends on the order: in r²SCAN+rVV10 and on the same k-points, another state, with a net moment of 3.0 μB per formula unit, has a gap that is 0.09 eV narrower."]}, "run_times": {"this_calculation": ["PBEsol+U single point, 2 runs (36 atoms, spin-polarised): 3.4 min (12 k-points) and 7.3 min (64 k-points) on 16 vCPUs.", "Drawing of randomly displaced supercells: 2 s on 4 vCPUs (AMD EPYC).", "PBEsol+U search for the lowest filling of the orbitals, with its SCF unconverged (36 atoms, 9 k-points, spin-polarised, light settings): 2.1 min on 4 vCPUs (AMD EPYC).", "r²SCAN+rVV10 single point, 34 runs (spin-polarised): from 18 min (108 atoms, 3 k-points) to 4.6 h (108 atoms, 2×2×2 k-mesh) on 32 vCPUs, summing to 36 h.", "r²SCAN+rVV10 single point, 2 runs (144 atoms, 3 k-points, spin-polarised): 1.7 to 2.2 h each on 16 vCPUs (AMD EPYC).", "PBEsol+U relaxation, 2 runs (36 atoms, spin-polarised): 3.2 min (48 k-points, 2 steps) and 9.1 min (24 k-points, 11 steps) on 16 vCPUs (AMD EPYC).", "PBEsol+U single point with band energies, 2 runs (36 atoms, 48 k-points, spin-polarised): 4.0 min (bands at 73 k-points) and 5.1 min (bands at 44 k-points) on 16 vCPUs.", "PBEsol+U DFPT permittivity and Born charges with their ground state (36 atoms, 24 k-points, 96-point k-mesh for the field's response in a reduced basis, spin-polarised): 14 min on 32 vCPUs (AMD EPYC).", "r²SCAN+rVV10 single point, with its SCF unconverged, 8 runs (spin-polarised): from 25 min (108 atoms, 2×2×2 k-mesh) to 71 min (180 atoms, 2 k-points) on 32 vCPUs (AMD EPYC), summing to 7.5 h.", "r²SCAN+rVV10 single point, with its SCF unconverged, 2 runs (144 atoms, spin-polarised): 61 min (2 k-points) and 3.4 h (3 k-points) on 16 vCPUs.", "Together these used 1536 vCPU-hours."]}}